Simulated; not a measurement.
{"title": "Co-reactant's ligand exchange, on α-cristobalite SiO₂(101) with 4.9 single silanols per nm²: first Ge(OEt)₄ binds at O–H and loses OEt as EtOH; and in this step NH₃ replaces the grafted group's OEt with NH₂, releasing EtOH", "sort": "co-reactant's ligand exchange", "process": "Steps of this sort occur in a co-reactant's half-cycle of atomic layer deposition. These molecules and this surface are one of many combinations that were calculated for comparison, and need not be a working process.", "equation": "O–Ge(OEt)₃* + NH₃ → O–Ge(NH₂)(OEt)₂* + EtOH", "notation": "A star marks what is bound to the surface. The atoms before a grafted atom count the surface's hydrogens that its ligands have taken, and it may be bonded to more. OEt is ethoxo.", "surface": "α-cristobalite SiO₂(101) with 4.9 single silanols per nm², carrying the product of O–H* + Ge(OEt)₄ → O–Ge(OEt)₃* + EtOH. Its Ge atom is bonded to one O of the face's own", "molecules": ["Ge(OEt)₄, tetraethoxygermane", "NH₃, ammonia", "EtOH, ethanol"], "series": [{"series": "on α-cristobalite SiO₂(101) with 4.9 single silanols per nm²: first GeL₄ binds at O–H and loses L as HL; and in this step NH₃ replaces the grafted group's L with NH₂, releasing HL", "what_changes": "the ligand L", "here": "OEt"}, {"series": "on α-cristobalite SiO₂(101) with 4.9 single silanols per nm²: first Ge(OEt)₄ binds at O–H and loses OEt as EtOH; and in this step HY replaces the grafted group's OEt with Y, releasing EtOH", "what_changes": "the molecule HY", "here": "NH₃"}], "method": {"slab": "The slab was cut from the bulk crystal, with two sheets of tetrahedra. Its lowest layers are held at the bulk's places, and their cut bonds are capped with H. Its top was annealed with the learned potential PET-MAD-S 1.6, and r²SCAN+rVV10 then chose among several forms. The cell has r²SCAN+rVV10's own lattice constants. For this record DFT relaxed all but the 40 held atoms of the slab's 136 (GeSi₃₂C₆H₃₀O₆₇), in a periodic cell of 12.86 by 12.86 Å at 99° (1.63 nm²) that is 25 Å high. Any DFT that went into making the slab beforehand, as for its lattice constants, was done in our DFT code, another plane-wave PAW code.", "dft": "Plane-wave PAW DFT in VASP 6.6.1, with a cutoff of 500 eV, the Γ point alone, Gaussian smearing of 0.01 eV and a dipole correction. Each gas is one molecule in a box, at the same cutoff. The PAW datasets are VASP's C_GW_new, Ge_d, H_GW, N_GW_new, O_GW_new and Si, whose projectors are applied in real space on slabs. Structures were converged on r²SCAN+rVV10's own forces, to 0.03 eV/Å unless a doubt says otherwise, by our optimiser, in which a learned potential only chooses the next point. Each energy is then a single point from a fresh start, with its total moment held at a whole number. Where a closed shell on a slab had orbitals that polarise easily, or a narrow gap, a start with opposed moments was tried too, and a triplet if that won, if the gap was narrow or, in r²SCAN+rVV10, if one atom had filled and empty levels close together. A molecule with a small gap was tried at other total moments. Other methods began from r²SCAN+rVV10's moments, and on a slab kept an open shell's total. The lowest state is given, and that search can miss a lower one. The values in HSE06-D3(BJ), rev-vdW-DF2 and RPBE are such single points on r²SCAN+rVV10's structures, and not those methods' own minima or saddles. RPBE has no dispersion term, so can put a state that dispersion binds, as it does a large adsorbed molecule, far too high. Short launches in RPBE start each run, seed its spins, and print the charges of r²SCAN+rVV10's orbitals, which they then hold still. Their energies and forces, of which VASP can warn, aren't used.", "search": "Paths were searched with the potential PET-MAD (PET-MAD-S 1.6, learned from r²SCAN without spin), with D3(BJ) added. From 7 choices of reacting atoms it relaxed 213 poses with the bonds half made, tried to climb from 32 of them to saddles, and drove the bonds from 20 other starts, and found 45 paths, repeats included. The choices were of these sorts: at the grafted Ge, with the molecule's hydrogen going straight to the OEt; at the grafted Ge, with the molecule's proton passed on by an OH bonded to one Si. A second learned potential made 175 further searches for saddles and relaxed 200 poses of the adsorbed gas. 3 of the lowest paths were then tried in DFT. The record gives one that runs downhill from the gas if there is one, and otherwise the lowest, preferring those without side reactions. Each saddle has a negative curvature in DFT, and was followed down on both sides. A lower path, or another reaction altogether, may exist. Any barrier between the gas and the path's start wasn't searched for in DFT.", "clusters": "A value “on a cluster” is the slab's in HSE06-D3(BJ), plus the named method's less HSE06-D3(BJ)'s on C2H15GeNO5Si, which is cut from each structure around the reacting atoms, with H on its 6 cut bonds. A gas is its own cluster. Those runs are PySCF's, all-electron and scalar-relativistic (X2C), with density fitting and no counterpoise correction. The functionals are in x2c-TZVPPall with added diffuse functions, and the VV10 and rVV10 terms are evaluated on densities that were converged without them. CCSD(T) is on restricted Hartree–Fock orbitals in x2c-TZVPPall, with a frozen core, and without the empty natural orbitals that MP2 and HSE06 hardly fill. MP2 adds those orbitals and the step to x2c-QZVPPall with diffuse functions, without extrapolating. Whatever the cluster leaves out, such as most of a molecule's binding by dispersion, stays the hybrid's. As a test of the cut, the change from r²SCAN+rVV10 to HSE06-D3(BJ) in the barrier differs by 0.03 eV between cluster and slab, or 4% of that value. In six other cases, ωB97M-V's values on a cluster lay a mean 0.07 eV (6%) from its values on the whole slab in our DFT code, mostly binding more, and 0.19 eV (25%) for one adsorption.", "zero_point_terms": "They are harmonic, from the vibrations of 19 atoms at and around the reacting bonds, with all the others held. Each is for r²SCAN+rVV10's own states, and needn't suit a method whose value is between others. DFT's are from central differences of 0.03 Å, which soften the turning of an X–H, so that a free H₂'s or HF's reads up to about 200i cm⁻¹. "}, "known_errors": ["This sort of step missed our check against measurements. Against 4 measured apparent activation energies, of silanes with silica's OH and of water with Al–CH₃, with zero-point terms added, r²SCAN+rVV10 was off by 0.27 eV on average (31% of their mean size), and too low in 2. On the same structures the error was 0.26 eV (30%) in HSE06-D3(BJ), 0.28 eV (33%) in rev-vdW-DF2, 0.48 eV (56%) in RPBE. Of 5 differences over 0.3 eV between those cases, r²SCAN+rVV10 had the right sign in 3, and was off by 0.45 eV (55%) on average. One reference was measured in supercritical CO₂, and one is our slope through two measured rates. No barrier of a metal precursor, or on a nitride, was checked. As a rough test of energies, one molecule's ligand exchanges in r²SCAN+rVV10 released this share of a whole cycle's measured heat, which includes the film's condensation: 72% for Al₂O₃. These checks, and any counts of repeated searches, are from calculations in our DFT code, another code. On our DFT code's structures for 81 cases, VASP's barriers and energies differed from that code's by a mean 0.016 eV in r²SCAN+rVV10 (1.4% of their mean size), by 0.009 eV or less in HSE06-D3(BJ) and RPBE (under 1%), and by 0.031 eV in rev-vdW-DF2 (3%). In the 38 quickest of 64 cases that were repeated whole, r²SCAN+rVV10's values differed by a median 0.013 eV (1%). But three of those searches ended with another path or site, and had values up to fourfold, or 1.5 eV, apart.", "In 97 random steps of this kind, searched with one potential, a second search with twice the tries found a path more than 0.1 eV lower, or one with no barrier, in 16, where barriers averaged 0.9 eV. Three slower ones hadn't ended, and neither search can find a mechanism that wasn't among its routes.", "In our DFT code, a finer k-mesh moved barriers and reaction energies by under 0.01 eV on average (under 1%), and by 0.17 eV at most.", "Energies are electronic ones, extrapolated to no smearing, with no zero-point, thermal or entropy terms and no spin–orbit coupling. They hold for this slab and coverage, and the slab's size wasn't varied for this case."], "doubts": ["Some of these results are doubtful; see the notes after them."], "reacting_bonds": {"site_and_mechanism": "at the grafted Ge, with the molecule's proton passed on by an OH bonded to one Si", "bonds_to_form": ["Ge112–N137", "H138–O97", "H108–O123"], "bonds_to_break": ["N137–H138", "O97–H108", "Ge112–O123"]}, "outcome": "Two saddles were found on the path. The path's largest rise is from the adsorbed complex to the products apart.", "values": [{"quantity": "barrier", "definition": "The energy of saddle 2 less that of the adsorbed complex. It's the path's largest rise from a minimum to a later saddle. The path itself starts 0.54 eV above the latter, and no barrier between those two was calculated.", "eV": {"r²SCAN+rVV10": 0.72, "CCSD(T) on a cluster": 1.05, "HSE06-D3(BJ)": 0.88, "rev-vdW-DF2": 0.75, "RPBE": 1.02, "ωB97M-V on a cluster": 0.94}, "agreement": "The slab's 3 methods with dispersion span 0.16 eV, or 22% of r²SCAN+rVV10's value.", "zero_point_term_to_add_eV": {"r²SCAN+rVV10": -0.05}}, {"quantity": "saddle's energy from the gas", "definition": "The energy of saddle 2 less that of the reactants apart. It's negative where the saddle lies below the gas's level.", "eV": {"r²SCAN+rVV10": -0.02, "CCSD(T) on a cluster": 0.31, "HSE06-D3(BJ)": 0.13, "rev-vdW-DF2": 0.04, "RPBE": 0.61, "ωB97M-V on a cluster": 0.21}, "agreement": "The slab's 3 methods with dispersion lie on both sides of zero, and span 0.15 eV.", "zero_point_term_to_add_eV": {"r²SCAN+rVV10": 0.06}}, {"quantity": "reverse barrier", "definition": "The energy of saddle 2 less that of the path's end. It's the largest such rise on the way back from the path's end.", "eV": {"r²SCAN+rVV10": 0.34, "CCSD(T) on a cluster": 0.59, "HSE06-D3(BJ)": 0.51, "rev-vdW-DF2": 0.36, "RPBE": 0.61, "ωB97M-V on a cluster": 0.53}, "agreement": "The slab's 3 methods with dispersion span 0.17 eV, or 50% of r²SCAN+rVV10's value.", "zero_point_term_to_add_eV": {"r²SCAN+rVV10": -0.03}}, {"quantity": "largest rise", "definition": "Each method's own largest rise from one state to a later one, between the reactants and the products, among the states that it calculated. In r²SCAN+rVV10 it's from the adsorbed complex to the products apart.", "eV": {"r²SCAN+rVV10": 1.27, "CCSD(T) on a cluster": 1.28, "HSE06-D3(BJ)": 1.18, "rev-vdW-DF2": 1.22, "RPBE": 1.02, "ωB97M-V on a cluster": 1.24}, "agreement": "The slab's 3 methods with dispersion span 0.09 eV, or 7% of r²SCAN+rVV10's value.", "zero_point_term_to_add_eV": {"r²SCAN+rVV10": -0.07}}, {"quantity": "adsorption energy", "definition": "The energy of the adsorbed complex less that of the reactants apart. It's negative where the gas binds, before it reacts. Only places near the reacting sites were searched.", "eV": {"r²SCAN+rVV10": -0.74, "CCSD(T) on a cluster": -0.73, "HSE06-D3(BJ)": -0.74, "rev-vdW-DF2": -0.71, "RPBE": -0.41, "ωB97M-V on a cluster": -0.73}, "agreement": "The slab's 3 methods with dispersion agree on the sign, and span 0.03 eV, or 4% of r²SCAN+rVV10's value. RPBE, without dispersion, has the same sign as r²SCAN+rVV10.", "zero_point_term_to_add_eV": {"r²SCAN+rVV10": 0.11}}, {"quantity": "reaction energy", "definition": "The energy of the products apart less that of the reactants apart. It's negative where the step releases energy. The surface after was relaxed from this path's end, and may not be in its lowest form.", "eV": {"r²SCAN+rVV10": 0.53, "CCSD(T) on a cluster": 0.55, "HSE06-D3(BJ)": 0.44, "rev-vdW-DF2": 0.51, "RPBE": 0.14, "ωB97M-V on a cluster": 0.51}, "agreement": "The slab's 3 methods with dispersion agree on the sign, and span 0.09 eV, or 17% of r²SCAN+rVV10's value. RPBE, without dispersion, has the same sign as r²SCAN+rVV10.", "zero_point_term_to_add_eV": {"r²SCAN+rVV10": 0.03}}, {"quantity": "reaction energy to the lowest product found", "definition": "The same equation's energy, to the lowest product of a separate search over sites and conformers, which a learned potential proposed and DFT relaxed. No path to that product was calculated. This case's series take this value. Its route or site, before it relaxed: at the grafted Ge, with the molecule's hydrogen going straight to the OEt. In it Ge112 is bonded to O104, O131, O115 and N137; N137 is bonded to H140, H139 and Ge112.", "eV": {"r²SCAN+rVV10": 0.27, "HSE06-D3(BJ)": 0.2, "rev-vdW-DF2": 0.23, "RPBE": -0.11}, "agreement": "The slab's 3 methods with dispersion agree on the sign, and span 0.07 eV, or 26% of r²SCAN+rVV10's value. RPBE, without dispersion, has the opposite sign to r²SCAN+rVV10."}, {"quantity": "reaction energy before anything leaves", "definition": "The energy of the path's end less that of the reactants apart.", "eV": {"r²SCAN+rVV10": -0.36, "CCSD(T) on a cluster": -0.28, "HSE06-D3(BJ)": -0.38, "rev-vdW-DF2": -0.33, "RPBE": 0.0, "ωB97M-V on a cluster": -0.33}, "agreement": "The slab's 3 methods with dispersion agree on the sign, and span 0.05 eV, or 14% of r²SCAN+rVV10's value.", "zero_point_term_to_add_eV": {"r²SCAN+rVV10": 0.1}}, {"quantity": "desorption energy of what leaves", "definition": "The energy of the products apart less that of the path's end. It includes the surface's relaxation afterwards, and no barrier to it was searched for.", "eV": {"r²SCAN+rVV10": 0.89, "CCSD(T) on a cluster": 0.83, "HSE06-D3(BJ)": 0.82, "rev-vdW-DF2": 0.83, "RPBE": 0.14, "ωB97M-V on a cluster": 0.84}, "agreement": "The slab's 3 methods with dispersion agree on the sign, and span 0.07 eV, or 8% of r²SCAN+rVV10's value. RPBE, without dispersion, has the same sign as r²SCAN+rVV10.", "zero_point_term_to_add_eV": {"r²SCAN+rVV10": -0.06}}], "rate_constants": {"about": "log₁₀ of rates in s⁻¹ over one saddle at one site, by harmonic transition-state theory. Each takes its method's energies, and r²SCAN+rVV10's quantum vibrations of the atoms that the zero-point terms cover, with those under 50 cm⁻¹ raised to that. The spread is that of the methods with dispersion. It isn't the whole error, since tunnelling, other paths, anharmonic motion and the other atoms' entropy are left out. None is given where a barrier is too low for the theory, or from a molecule that the method binds by under 3kT. They haven't been checked against measurements, and aren't rates of growth or etching.", "tables": [{"of": "From the gas over saddle 2. It's for a free site and an ideal gas at 1 Torr, and holds while adsorbed molecules mostly desorb again. None is given where they would mostly fill the site. The products lie above this saddle, so the whole step can be far slower.", "rates": [{"celsius": 100, "log10_per_second": {"r²SCAN+rVV10": 0.8, "CCSD(T) on a cluster": -3.7, "HSE06-D3(BJ)": -1.3, "rev-vdW-DF2": 0.0, "RPBE": -7.7, "ωB97M-V on a cluster": -2.2}, "spread_in_decades": 4.5}, {"celsius": 200, "log10_per_second": {"r²SCAN+rVV10": 0.7, "CCSD(T) on a cluster": -2.8, "HSE06-D3(BJ)": -0.9, "rev-vdW-DF2": 0.2, "RPBE": -5.9, "ωB97M-V on a cluster": -1.6}, "spread_in_decades": 3.5}, {"celsius": 300, "log10_per_second": {"r²SCAN+rVV10": 0.7, "CCSD(T) on a cluster": -2.2, "HSE06-D3(BJ)": -0.6, "rev-vdW-DF2": 0.2, "RPBE": -4.8, "ωB97M-V on a cluster": -1.2}, "spread_in_decades": 2.9}, {"celsius": 400, "log10_per_second": {"r²SCAN+rVV10": 0.7, "CCSD(T) on a cluster": -1.8, "HSE06-D3(BJ)": -0.4, "rev-vdW-DF2": 0.3, "RPBE": -4.0, "ωB97M-V on a cluster": -1.0}, "spread_in_decades": 2.5}]}, {"of": "From the adsorbed complex over saddle 2. The molecule can desorb instead, so this doesn't rank gases by how readily they react. The products lie above this saddle, so the whole step can be far slower.", "rates": [{"celsius": 100, "log10_per_second": {"r²SCAN+rVV10": 2.4, "CCSD(T) on a cluster": -2.0, "HSE06-D3(BJ)": 0.3, "rev-vdW-DF2": 2.0, "RPBE": -1.6, "ωB97M-V on a cluster": -0.5}, "spread_in_decades": 4.4}, {"celsius": 200, "log10_per_second": {"r²SCAN+rVV10": 4.2, "CCSD(T) on a cluster": 0.8, "HSE06-D3(BJ)": 2.6, "rev-vdW-DF2": 3.9, "RPBE": 1.1, "ωB97M-V on a cluster": 1.9}, "spread_in_decades": 3.4}, {"celsius": 300, "log10_per_second": {"r²SCAN+rVV10": 5.4, "CCSD(T) on a cluster": 2.5, "HSE06-D3(BJ)": 4.0, "rev-vdW-DF2": 5.1, "RPBE": 2.8, "ωB97M-V on a cluster": 3.5}, "spread_in_decades": 2.9}, {"celsius": 400, "log10_per_second": {"r²SCAN+rVV10": 6.2, "CCSD(T) on a cluster": 3.8, "HSE06-D3(BJ)": 5.0, "rev-vdW-DF2": 6.0, "RPBE": 4.0, "ωB97M-V on a cluster": 4.6}, "spread_in_decades": 2.4}]}, {"of": "Backwards from the path's end over saddle 2. The molecule can desorb instead, so this doesn't rank gases by how readily they react.", "rates": [{"celsius": 100, "log10_per_second": {"r²SCAN+rVV10": 7.6, "CCSD(T) on a cluster": 4.2, "HSE06-D3(BJ)": 5.3, "rev-vdW-DF2": 7.3, "RPBE": null, "ωB97M-V on a cluster": 5.0}, "spread_in_decades": 3.4}, {"celsius": 200, "log10_per_second": {"r²SCAN+rVV10": 8.4, "CCSD(T) on a cluster": 5.8, "HSE06-D3(BJ)": 6.6, "rev-vdW-DF2": 8.2, "RPBE": null, "ωB97M-V on a cluster": 6.4}, "spread_in_decades": 2.6}, {"celsius": 300, "log10_per_second": {"r²SCAN+rVV10": 9.0, "CCSD(T) on a cluster": 6.8, "HSE06-D3(BJ)": 7.4, "rev-vdW-DF2": 8.8, "RPBE": null, "ωB97M-V on a cluster": 7.3}, "spread_in_decades": 2.2}, {"celsius": 400, "log10_per_second": {"r²SCAN+rVV10": 9.3, "CCSD(T) on a cluster": 7.5, "HSE06-D3(BJ)": 8.0, "rev-vdW-DF2": 9.2, "RPBE": null, "ωB97M-V on a cluster": 7.9}, "spread_in_decades": 1.8}]}]}, "notes": ["Where two minima follow each other on the path, the saddle between them wasn't located. They can differ in conformation or in bonding.", "HSE06-D3(BJ)'s exact exchange is on VASP's coarser grid (PRECFOCK = Fast). "], "states": {"about": "All of these are r²SCAN+rVV10's, unless a key names another method. An atom's number is its place in the cell, and a bonded neighbour is any atom within about 1.3 times the sum of the covalent radii, which at a saddle can be a mere contact. Energies count from the surface before the step, with any arriving gas far away. An imaginary wavenumber is from DFT's curvature along a direction that the optimiser's model gave, so its size is roughly a lower limit. Stiff vibrations are the harmonic ones above 1300 cm⁻¹, of the atoms around the reacting bonds alone. A slab's gap and edges are those of the whole thin slab at its k-points, surface states and underside included, so they aren't the material's own. Where a molecule has no bound empty level, its LUMO is a state of its box. The dipole is the whole cell's, and is positive where its positive end is on top. Bader's charges are from VASP's smooth valence density, in basins that critic2 found, and in tests lay up to 0.23 e from those of our DFT code (about 6% of Si's, and 10% of H's). ", "in_order": [{"state": "the surface before the step", "is": "a minimum", "lengths_Å": {"H108–O123": 4.75, "O97–H108": 0.97, "Ge112–O123": 1.76}, "bonded_neighbours_Å": {"O97": "H108 0.97, Si73 1.62", "H108": "O97 0.97", "Ge112": "O131 1.75, O104 1.76, O115 1.76, O123 1.76", "O123": "C122 1.46, Ge112 1.76"}, "bader_charges_e": {"O97": -1.49, "H108": 0.69, "Ge112": 2.45, "O123": -1.17}, "gap_eV": {"r²SCAN+rVV10": 5.97, "HSE06-D3(BJ)": 7.06}, "band_edges_from_the_vacuum_eV": {"r²SCAN+rVV10": {"highest_filled": -7.24, "lowest_empty": -1.27}, "HSE06-D3(BJ)": {"highest_filled": -8.11, "lowest_empty": -1.05}}, "dipole_e_Å": 0.3}, {"state": "the arriving gas", "is": "a molecule of NH₃", "lengths_Å": {"N137–H138": 1.01}, "stiff_vibrations_per_cm": [1663, 1665, 3449, 3570, 3574], "bonded_neighbours_Å": {"N137": "H139 1.01, H138 1.01, H140 1.01", "H138": "N137 1.01"}, "bader_charges_e": {"N137": -1.23, "H138": 0.41}, "homo_lumo_gap_eV": {"r²SCAN+rVV10": 6.21, "HSE06-D3(BJ)": 6.75}}, {"state": "the adsorbed complex", "is": "a minimum off the path, the lowest that was found with the gas whole, which may lie at another site", "energy_eV": -0.74, "lengths_Å": {"N137–H138": 1.02, "N137–H103": 1.61, "H138–O98": 2.17}, "bonded_neighbours_Å": {"O98": "H101 0.98, Si74 1.62", "H103": "O100 1.03", "N137": "H140 1.01, H139 1.01, H138 1.02", "H138": "N137 1.02"}, "bader_charges_e": {"O98": -1.51, "H103": 0.66, "N137": -1.3, "H138": 0.48, "sum over the atoms from the gas": 0.08}, "gap_eV": {"r²SCAN+rVV10": 5.86, "HSE06-D3(BJ)": 6.88}, "dipole_e_Å": 0.61}, {"state": "the path's start", "is": "a minimum", "energy_eV": -0.2, "lengths_Å": {"Ge112–N137": 3.66, "H138–O97": 2.4, "H108–O123": 2.89, "N137–H138": 1.02, "O97–H108": 0.96, "Ge112–O123": 1.76}}, {"state": "saddle 1", "is": "a saddle", "energy_eV": -0.11, "lengths_Å": {"Ge112–N137": 2.67, "H138–O97": 2.28, "H108–O123": 2.37, "N137–H138": 1.02, "O97–H108": 0.97, "Ge112–O123": 1.78}, "angles_deg": {"H138–N137–Ge112": 115, "O123–Ge112–N137": 77, "N137–H138–O97": 114, "H108–O97–H138": 75, "O97–H108–O123": 152, "Ge112–O123–H108": 102}, "bonded_neighbours_Å": {"O97": "H108 0.97, Si73 1.62", "H108": "O97 0.97", "Ge112": "O104 1.74, O131 1.76, O123 1.78, O115 1.79", "O123": "C122 1.44, Ge112 1.78", "N137": "H140 1.02, H138 1.02, H139 1.02", "H138": "N137 1.02"}, "bader_charges_e": {"O97": -1.49, "H108": 0.68, "Ge112": 2.46, "O123": -1.19, "N137": -1.26, "H138": 0.46}, "gap_eV": {"r²SCAN+rVV10": 5.48, "HSE06-D3(BJ)": 6.5}, "dipole_e_Å": 0.57}, {"state": "intermediate 1", "is": "a minimum", "energy_eV": -0.15, "lengths_Å": {"Ge112–N137": 2.23, "H138–O97": 2.1, "H108–O123": 1.95, "N137–H138": 1.02, "O97–H108": 0.98, "Ge112–O123": 1.83}}, {"state": "intermediate 2", "is": "a minimum", "energy_eV": -0.19, "lengths_Å": {"Ge112–N137": 2.07, "H138–O97": 2.05, "H108–O123": 1.7, "N137–H138": 1.02, "O97–H108": 1.0, "Ge112–O123": 1.9}}, {"state": "saddle 2", "is": "a saddle", "energy_eV": -0.02, "lengths_Å": {"Ge112–N137": 1.97, "H138–O97": 1.57, "H108–O123": 1.13, "N137–H138": 1.07, "O97–H108": 1.3, "Ge112–O123": 2.09}, "angles_deg": {"H138–N137–Ge112": 109, "O123–Ge112–N137": 82, "N137–H138–O97": 159, "H108–O97–H138": 79, "O97–H108–O123": 164, "Ge112–O123–H108": 105}, "bonded_neighbours_Å": {"O97": "Si73 1.59", "H108": "O123 1.13", "Ge112": "O104 1.75, O115 1.76, O131 1.80, O123 2.09, N137 1.97", "O123": "H108 1.13, C122 1.45, Ge112 2.09", "N137": "H140 1.02, H139 1.02, H138 1.07, Ge112 1.97", "H138": "N137 1.07"}, "bader_charges_e": {"O97": -1.52, "H108": 0.66, "Ge112": 2.46, "O123": -1.2, "N137": -1.38, "H138": 0.58}, "gap_eV": {"r²SCAN+rVV10": 5.19, "HSE06-D3(BJ)": 6.15}, "dipole_e_Å": 0.56}, {"state": "the path's end", "is": "a minimum", "energy_eV": -0.36, "lengths_Å": {"Ge112–N137": 1.84, "H138–O97": 1.01, "H108–O123": 0.98, "N137–H138": 1.67, "O97–H108": 1.85, "Ge112–O123": 3.21}, "bonded_neighbours_Å": {"O97": "H138 1.01, Si73 1.61", "H108": "O123 0.98", "Ge112": "O115 1.75, O131 1.76, O104 1.76, N137 1.84", "O123": "H108 0.98, C122 1.43", "N137": "H140 1.02, H139 1.02, Ge112 1.84", "H138": "O97 1.01"}, "bader_charges_e": {"O97": -1.52, "H108": 0.65, "Ge112": 2.4, "O123": -1.21, "N137": -1.41, "H138": 0.67}, "gap_eV": {"r²SCAN+rVV10": 5.45, "HSE06-D3(BJ)": 6.46}, "dipole_e_Å": 0.29}, {"state": "the surface after the step", "is": "a minimum", "lengths_Å": {"Ge112–N137": 1.82, "H138–O97": 0.99, "N137–H138": 1.73}, "stiff_vibrations_per_cm": [1579, 3095, 3403, 3528], "bonded_neighbours_Å": {"O97": "H138 0.99, Si73 1.59", "Ge112": "O115 1.75, O131 1.75, O104 1.77, N137 1.82", "N137": "H140 1.02, H139 1.02, Ge112 1.82", "H138": "O97 0.99"}, "bader_charges_e": {"O97": -1.52, "Ge112": 2.39, "N137": -1.42, "H138": 0.68}, "gap_eV": {"r²SCAN+rVV10": 5.59, "HSE06-D3(BJ)": 6.61}, "band_edges_from_the_vacuum_eV": {"r²SCAN+rVV10": {"highest_filled": -6.92, "lowest_empty": -1.32}, "HSE06-D3(BJ)": {"highest_filled": -7.75, "lowest_empty": -1.14}}, "dipole_e_Å": 0.22}, {"state": "the leaving gas", "is": "a molecule of C₂H₆O", "lengths_Å": {"H108–O123": 0.96}, "bonded_neighbours_Å": {"H108": "O123 0.96", "O123": "H108 0.96, C122 1.43"}, "bader_charges_e": {"H108": 0.6, "O123": -1.16}, "homo_lumo_gap_eV": {"r²SCAN+rVV10": 6.29, "HSE06-D3(BJ)": 6.93}}]}, "structures": {"about": "Positions in Å of the reacting groups and the atoms that hold them, with the vacuum along +z. The slab is periodic in its plane, so two bonded atoms may be printed a cell apart. The minima and saddles are r²SCAN+rVV10's.", "the path's start": "Si73 4.89 7.41 12.39; O97 4.94 7.92 13.92; O104 5.00 11.63 14.26; H108 4.79 8.84 14.17; Ge112 4.04 11.87 15.70; O115 3.01 13.31 15.61; C121 2.14 8.36 16.42; C122 2.72 9.68 16.87; O123 2.96 10.48 15.69; H124 2.85 7.83 15.77; H125 1.21 8.51 15.87; H126 1.92 7.73 17.29; H127 2.03 10.21 17.53; H128 3.67 9.54 17.39; O131 4.98 11.99 17.17; N137 6.10 8.90 16.30; H138 5.64 8.00 16.22; H139 6.89 8.86 15.65; H140 6.51 8.94 17.23", "saddle 1": "Si73 4.85 7.42 12.37; O97 4.80 7.97 13.89; O104 5.11 11.55 14.21; H108 4.29 8.78 14.08; Ge112 4.30 11.57 15.75; O115 3.11 12.91 15.75; C121 1.64 8.48 16.18; C122 2.51 9.61 16.69; O123 3.14 10.23 15.55; H124 2.24 7.75 15.63; H125 0.87 8.86 15.51; H126 1.16 7.97 17.02; H127 1.92 10.35 17.23; H128 3.29 9.23 17.37; O131 5.30 11.98 17.14; N137 5.84 9.41 16.11; H138 5.35 8.53 16.03; H139 6.59 9.35 15.43; H140 6.27 9.45 17.03", "saddle 2": "Si73 4.84 7.46 12.43; O97 4.81 8.08 13.89; O104 4.88 11.58 14.17; H108 4.08 8.94 14.52; Ge112 5.25 10.93 15.76; O115 4.27 11.31 17.17; C121 1.97 7.98 15.72; C122 3.02 8.88 16.31; O123 3.66 9.67 15.28; H124 2.41 7.28 15.01; H125 1.20 8.57 15.20; H126 1.48 7.41 16.51; H127 2.61 9.58 17.04; H128 3.79 8.28 16.83; O131 6.71 11.87 16.23; N137 6.25 9.23 15.71; H138 5.83 8.60 14.96; H139 7.24 9.36 15.49; H140 6.20 8.78 16.62", "the path's end": "Si73 4.84 7.42 12.43; O97 4.66 7.98 13.92; O104 4.95 11.60 14.24; H108 3.34 9.04 14.67; Ge112 5.74 11.16 15.75; O115 4.67 11.32 17.12; C121 1.27 8.04 16.05; C122 2.42 8.95 16.42; O123 2.92 9.67 15.29; H124 1.59 7.27 15.34; H125 0.46 8.61 15.59; H126 0.88 7.54 16.94; H127 2.12 9.72 17.14; H128 3.24 8.38 16.87; O131 7.07 12.25 16.05; N137 6.18 9.38 15.62; H138 5.33 8.49 14.49; H139 7.15 9.23 15.32; H140 6.08 8.94 16.53"}, "notes_on_the_results": {"doubts": ["The path's start lies 0.54 eV above the adsorbed complex. No path up to it was converged, so a higher saddle may lie there. Or a much easier way may start from that complex."]}, "run_times": ["search for the lowest product with the learned potential PET-MAD and D3(BJ), 2 runs (140 to 145 atoms): 729 to 863 s each on 16 vCPUs (AMD EPYC, Intel Xeon).", "first guesses at the step's saddles with the learned potential PET-MAD and D3(BJ), 2 runs (140 to 145 atoms): 507 to 567 s each on 16 vCPUs (AMD EPYC, Intel Xeon).", "relaxations with a learned potential, and not DFT, 3 runs (131 to 140 atoms): 32 to 94 s each on one shared H100.", "checks of the proposed structures with the learned potential PET-MAD and D3(BJ), 3 runs (140 to 145 atoms): 43 to 1,464 s each on 8 vCPUs (AMD EPYC, Intel Xeon).", "search for the step's paths with the learned potential PET-MAD and D3(BJ) (140 atoms): 4,767 s on 16 vCPUs (Intel Xeon).", "searches for saddles and their ends with a learned potential, and not DFT, 3 runs (140 atoms): 24 to 127 s each on one shared H100.", "single points of a molecule or a capped cluster in HSE06-D3(BJ), ωB97M-V, r²SCAN+rVV10, in a triple-zeta basis, in PySCF, 4 runs (4 to 21 atoms): 7 to 156 s each on 8 vCPUs (Intel Xeon).", "CCSD(T) of a molecule or a capped cluster in a triple-zeta basis, with MP2 in a quadruple-zeta one, in PySCF, 3 runs (16 to 25 atoms): 309 to 2,772 s each on 16 vCPUs (AMD EPYC, Intel Xeon).", "CCSD(T) of a molecule or a capped cluster in a triple-zeta basis, with MP2 in a quadruple-zeta one, in PySCF, 2 runs (4 to 9 atoms): 7 to 21 s each on 8 vCPUs (Intel Xeon).", "single points of a molecule or a capped cluster in HSE06-D3(BJ), ωB97M-V, r²SCAN+rVV10, in a triple-zeta basis, in PySCF, 4 runs (25 atoms): 119 to 253 s each on 16 vCPUs (AMD EPYC).", "CCSD(T) of a molecule or a capped cluster in a triple-zeta basis, with MP2 in a quadruple-zeta one, in PySCF, in which at least one calculation stopped for want of memory, 3 runs (25 atoms): 47 to 120 s each on 16 vCPUs (AMD EPYC).", "CCSD(T) of a molecule or a capped cluster in a triple-zeta basis, with MP2 in a quadruple-zeta one, in PySCF, 3 runs (25 atoms): 1,226 to 1,571 s each on 32 vCPUs (Intel Xeon)."]}